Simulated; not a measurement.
{"material": "amorphous Al₂O₃ on monolayer MoTe₂", "family": "amorphous insulators on monolayer channels", "design": {"channel": "MoTe2", "host": "Al", "guest": null, "share": 0.2, "nitrogen": 0}, "what": "one periodic stack of amorphous Al₂O₃ and monolayer MoTe₂, with two interfaces", "formula": "Al68Mo12H8O106Te24", "method": "A stack is periodic, with one perfect trigonal prismatic sheet of 12 formula units between the two faces of a film of the insulator. The film was melted and quenched alone by the learned potential PET-MAD, with every mass set to 25 u, and four hydrogens on each face, which extra anions balance (two H₂O in an oxide). Restraints kept it within 21 Å, the anions apart, and each hydrogen on an anion near its face. That potential, with D3's dispersion, laid the sheet on the film and set the stack's height. Then r²SCAN+rVV10 relaxed its atoms for up to about eight steps at Γ, and r²SCAN at one other k-point lined up the sheet and the film's middle by the potentials at their atoms. The insulator's edges are medians over 6 cells of the glass alone, which PET-MAD quenched and r²SCAN relaxed. They are from PBE0 with 1/ε∞ of exact exchange, in one snapshot of PET-MAD's zero-point and 300 K vibrations. The sheet is cut from the 2H crystal, as r²SCAN+rVV10 relaxes that. Its edges are the free sheet's in HSE06, each moved as spin–orbit coupling moves r²SCAN's. The code is our DFT code, but for the crystal, the spin–orbit shifts and the glass's ε∞, which are VASP's.", "check_against_measurements": {"summary": "This method failed its check, against 20 barriers for holes by photoemission on MoS₂ and WS₂ of one or more layers. A change of insulator was 1.31 eV off (root mean square), where 0.5 was allowed and predicting no change gives 1.28. The values were 1.0 eV off, and the worst, one each of TiO₂ and ZnO, 2.5 eV. Three changes of channel on silica were 0.95 eV off, against 0.57. Six conduction edges by internal photoemission were from 0.4 eV too low to 1.4 eV too high. These figures are from before hydrogen was tethered to the anions in the melt. The channel's gap, which the barrier for electrons subtracts, is unchecked, as are the density, the permittivity and the bonds.", "properties": {}}, "caveats": ["The barriers rest on the dipoles of the film's faces, which the potential and the assumed amount of hydrogen set, and the standard errors leave that out. The potential feels no long-range field, and nothing keeps a film unpolarised. So a stack's barriers are for the film's middle, between faces whose own can differ by 2 eV. An insulator that is grown on a sheet may meet it quite differently, and its screening of the sheet's gap isn't included.", "A stack has a gap if r²SCAN gives it over 0.3 eV at its one k-point. The others are averaged in, and the mean is unsound if they are the majority.", "By our own rule, a cell is partly crystallised if its cations' strongest Bragg peak is over half a perfect crystal's. Glassy ones have 0.15 to 0.4 of it, and some lie between.", "The hybrid's gaps of these glasses can miss those of real films by about 2 eV either way. Silica's is 9.9 eV against a measured 8.9 (Afanas'ev and Stesmans, 2000).", "The quick quench leaves defects in some films, such as molecules of water, or silicon with under four anions."], "this_stack": {"electron_barrier_ev": 1.502, "hole_barrier_ev": 4.374, "r2scan_gap_at_one_k_point_ev": 1.525}, "mean_of_all_stacks": {"electron_barrier_ev": 1.482, "hole_barrier_ev": 4.395, "percent_with_a_gap": 100.0}, "partly_crystallised": false, "strongest_bragg_peak_of_the_cations": 0.198, "closest_pair_across_without_hydrogen": {"atoms": "Te–O", "angstrom": 3.07}, "hydrogens_on_no_anion": 0, "oxygens_with_two_or_more_hydrogens": 0, "quench_ps": 14.4, "structure_from_learned_potential": {"lattice_angstrom": [[12.271, 0.0, 0.0], [-6.135, 10.627, 0.0], [0.0, 0.0, 26.801]], "sites_fractional": [["Mo", 0.18, 0.6552, 0.0679], ["Te", 0.8466, 0.3219, 0.0021], ["Te", 0.847, 0.323, 0.1363], ["Mo", 0.3451, 0.9883, 0.0682], ["Te", 0.0121, 0.655, 0.0014], ["Te", 0.0132, 0.6547, 0.1351], ["Mo", 0.1795, 0.1547, 0.069], ["Te", 0.8454, 0.8219, 0.002], ["Te", 0.8452, 0.8208, 0.136], ["Mo", 0.3451, 0.4878, 0.0683], ["Te", 0.0111, 0.1538, 0.0031], ["Te", 0.0131, 0.1559, 0.136], ["Mo", 0.5132, 0.8219, 0.0675], ["Te", 0.1788, 0.4879, 0.0011], ["Te", 0.1808, 0.4901, 0.1359], ["Mo", 0.5115, 0.3215, 0.0692], ["Te", 0.1781, 0.9877, 0.0016], ["Te", 0.1785, 0.9876, 0.1355], ["Mo", 0.6785, 0.6547, 0.0688], ["Te", 0.3449, 0.32, 0.0014], ["Te", 0.345, 0.3218, 0.1361], ["Mo", 0.8451, 0.9878, 0.0696], ["Te", 0.5121, 0.654, 0.0011], ["Te", 0.5112, 0.6549, 0.1352], ["Mo", 0.681, 0.1559, 0.0695], ["Te", 0.3457, 0.8225, 0.0007], ["Te", 0.3486, 0.822, 0.1341], ["Mo", 0.8458, 0.4882, 0.0689], ["Te", 0.5146, 0.1554, 0.0027], ["Te", 0.5124, 0.155, 0.1356], ["Mo", 0.0121, 0.8217, 0.0687], ["Te", 0.6786, 0.4875, 0.0021], ["Te", 0.6785, 0.4882, 0.136], ["Mo", 0.0139, 0.3236, 0.0692], ["Te", 0.6806, 0.99, 0.0017], ["Te", 0.6777, 0.9871, 0.1359], ["O", 0.9867, 0.8356, 0.4708], ["O", 0.1406, 0.5785, 0.4264], ["O", 0.9641, 0.6606, 0.405], ["Al", 0.8617, 0.7178, 0.4239], ["O", 0.7868, 0.379, 0.6862], ["O", 0.1038, 0.7322, 0.7512], ["O", 0.5603, 0.3192, 0.6217], ["O", 0.6583, 0.6669, 0.5421], ["O", 0.7805, 0.4698, 0.2952], ["O", 0.1201, 0.6848, 0.3277], ["O", 0.636, 0.9297, 0.3642], ["O", 0.4616, 0.0604, 0.3777], ["Al", 0.2947, 0.0302, 0.8526], ["Al", 0.7894, 0.6087, 0.3123], ["Al", 0.0652, 0.5267, 0.3147], ["O", 0.0183, 0.0406, 0.6459], ["O", 0.6082, 0.6257, 0.7496], ["O", 0.3957, 0.751, 0.4063], ["O", 0.2237, 0.4975, 0.6159], ["Al", 0.4594, 0.6426, 0.4176], ["O", 0.3548, 0.1007, 0.91], ["O", 0.7292, 0.8316, 0.6176], ["O", 0.112, 0.0792, 0.5471], ["O", 0.1665, 0.6753, 0.5924], ["Al", 0.9692, 0.1471, 0.6817], ["Al", 0.1797, 0.5971, 0.6461], ["Al", 0.2811, 0.5795, 0.2859], ["Al", 0.0372, 0.5518, 0.5591], ["Al", 0.5937, 0.7627, 0.7668], ["O", 0.4768, 0.516, 0.6169], ["O", 0.7157, 0.2072, 0.3421], ["Al", 0.3175, 0.2877, 0.3744], ["O", 0.7313, 0.8872, 0.7885], ["O", 0.1785, 0.8725, 0.5401], ["Al", 0.4824, 0.8041, 0.3501], ["O", 0.3924, 0.2273, 0.5355], ["O", 0.0216, 0.3213, 0.4338], ["Al", 0.5038, 0.5582, 0.3117], ["O", 0.4403, 0.7265, 0.7769], ["Al", 0.4995, 0.6158, 0.5669], ["Al", 0.0875, 0.9745, 0.4398], ["O", 0.1993, 0.8714, 0.8523], ["Al", 0.5814, 0.4684, 0.6338], ["O", 0.0198, 0.8708, 0.7833], ["O", 0.5744, 0.1477, 0.5557], ["Al", 0.9114, 0.3581, 0.6483], ["O", 0.3466, 0.4427, 0.7041], ["O", 0.6697, 0.414, 0.5322], ["Al", 0.9794, 0.5281, 0.4171], ["O", 0.1842, 0.4974, 0.3402], ["O", 0.1022, 0.4744, 0.5231], ["O", 0.382, 0.3402, 0.7752], ["O", 0.9495, 0.4485, 0.7769], ["O", 0.4161, 0.0917, 0.806], ["O", 0.8545, 0.006, 0.5545], ["Al", 0.1679, 0.4452, 0.4029], ["O", 0.6868, 0.1389, 0.433], ["O", 0.5199, 0.6775, 0.3549], ["Al", 0.9723, 0.9851, 0.5842], ["Al", 0.4965, 0.071, 0.7559], ["Al", 0.0466, 0.221, 0.8417], ["Al", 0.8627, 0.0315, 0.7944], ["Al", 0.2263, 0.8258, 0.7105], ["O", 0.8954, 0.1899, 0.8155], ["O", 0.649, 0.354, 0.3882], ["O", 0.9801, 0.072, 0.7451], ["Al", 0.4824, 0.4697, 0.7374], ["O", 0.9785, 0.6252, 0.8363], ["O", 0.6525, 0.6044, 0.2801], ["O", 0.3892, 0.3057, 0.4359], ["O", 0.1252, 0.8904, 0.6874], ["Al", 0.5561, 0.05, 0.6066], ["O", 0.2798, 0.1188, 0.6304], ["Al", 0.9785, 0.7934, 0.7247], ["O", 0.7704, 0.802, 0.4274], ["Al", 0.6637, 0.6776, 0.4746], ["O", 0.9565, 0.6262, 0.532], ["O", 0.4084, 0.9176, 0.5995], ["Al", 0.2798, 0.8253, 0.5618], ["Al", 0.2073, 0.4167, 0.549], ["Al", 0.4898, 0.8129, 0.5053], ["O", 0.7711, 0.6117, 0.471], ["O", 0.4639, 0.4242, 0.3507], ["O", 0.2791, 0.7183, 0.6865], ["O", 0.3679, 0.7574, 0.3017], ["O", 0.1447, 0.5596, 0.2566], ["O", 0.2214, 0.833, 0.231], ["Al", 0.5545, 0.2775, 0.5571], ["O", 0.1696, 0.2834, 0.3781], ["O", 0.488, 0.2012, 0.7263], ["O", 0.2542, 0.0517, 0.4431], ["O", 0.0424, 0.0905, 0.4488], ["Al", 0.917, 0.5073, 0.7199], ["Al", 0.1612, 0.05, 0.6723], ["Al", 0.9631, 0.8913, 0.3189], ["O", 0.8301, 0.7963, 0.7027], ["O", 0.2285, 0.11, 0.8192], ["O", 0.6138, 0.9654, 0.5094], ["O", 0.3314, 0.7812, 0.5007], ["O", 0.3877, 0.9203, 0.7292], ["Al", 0.6812, 0.9097, 0.57], ["Al", 0.7388, 0.8703, 0.6819], ["Al", 0.2496, 0.061, 0.2936], ["O", 0.9189, 0.4278, 0.5907], ["Al", 0.0213, 0.7926, 0.5293], ["Al", 0.2628, 0.7388, 0.4378], ["O", 0.799, 0.0302, 0.6877], ["O", 0.1316, 0.2795, 0.6857], ["Al", 0.3592, 0.1844, 0.7713], ["O", 0.5954, 0.4509, 0.7004], ["O", 0.2911, 0.1434, 0.3499], ["O", 0.5492, 0.7341, 0.4685], ["O", 0.1151, 0.3064, 0.894], ["O", 0.3905, 0.5393, 0.2703], ["Al", 0.8093, 0.5082, 0.5038], ["Al", 0.0787, 0.7771, 0.3638], ["O", 0.3767, 0.5205, 0.5262], ["O", 0.6428, 0.0865, 0.7569], ["Al", 0.0814, 0.0373, 0.7871], ["Al", 0.7306, 0.6245, 0.706], ["Al", 0.6115, 0.2839, 0.6807], ["Al", 0.3703, 0.4264, 0.4716], ["Al", 0.2631, 0.184, 0.5775], ["O", 0.0424, 0.9078, 0.378], ["Al", 0.9683, 0.3124, 0.7714], ["O", 0.5389, 0.5384, 0.4428], ["O", 0.936, 0.4448, 0.3583], ["O", 0.6943, 0.0412, 0.599], ["O", 0.2393, 0.9241, 0.3221], ["Al", 0.5939, 0.4653, 0.3957], ["Al", 0.7288, 0.0967, 0.3776], ["O", 0.0094, 0.2441, 0.5342], ["O", 0.9252, 0.225, 0.6275], ["Al", 0.2449, 0.7945, 0.2901], ["O", 0.8889, 0.4397, 0.4686], ["O", 0.8957, 0.2532, 0.7138], ["Al", 0.0849, 0.1743, 0.5058], ["O", 0.9428, 0.7422, 0.3103], ["Al", 0.427, 0.7926, 0.7219], ["Al", 0.645, 0.1244, 0.4986], ["O", 0.32, 0.4999, 0.4262], ["Al", 0.586, 0.1893, 0.4054], ["O", 0.7302, 0.6066, 0.6359], ["O", 0.0331, 0.506, 0.6787], ["O", 0.8706, 0.6223, 0.7238], ["O", 0.3369, 0.1265, 0.2414], ["Al", 0.9569, 0.3388, 0.4952], ["Al", 0.0833, 0.7761, 0.8127], ["O", 0.9922, 0.0578, 0.8368], ["O", 0.5222, 0.77, 0.5652], ["O", 0.5268, 0.1823, 0.4675], ["O", 0.5797, 0.813, 0.7016], ["Al", 0.73, 0.1226, 0.7034], ["Al", 0.767, 0.9023, 0.3789], ["O", 0.8644, 0.0788, 0.3858], ["Al", 0.0192, 0.1877, 0.4056], ["O", 0.2424, 0.3135, 0.5906], ["O", 0.9284, 0.8234, 0.5739], ["O", 0.2155, 0.8374, 0.4083], ["Al", 0.8561, 0.1552, 0.5694], ["O", 0.1206, 0.3196, 0.7856], ["O", 0.8054, 0.2186, 0.5193], ["O", 0.2201, 0.3163, 0.4955], ["Al", 0.7698, 0.7248, 0.592], ["Al", 0.2256, 0.3046, 0.7412], ["O", 0.0845, 0.0135, 0.2813], ["Al", 0.2607, 0.3933, 0.6472], ["O", 0.8232, 0.8829, 0.3237], ["Al", 0.7683, 0.3671, 0.341], ["O", 0.6219, 0.1448, 0.6624], ["O", 0.7322, 0.6036, 0.3735], ["Al", 0.3847, 0.1804, 0.4723], ["Al", 0.3048, 0.0019, 0.3851], ["O", 0.2143, 0.1374, 0.7306], ["H", 0.6405, 0.5763, 0.2458], ["H", 0.0667, 0.0255, 0.2474], ["H", 0.1692, 0.7584, 0.2117], ["H", 0.3502, 0.0692, 0.2214], ["H", 0.1299, 0.2625, 0.9203], ["H", 0.4126, 0.1892, 0.9071], ["H", 0.9679, 0.615, 0.8718], ["H", 0.9646, 0.5097, 0.8056]]}, "structure_after_r2scan": {"lattice_angstrom": [[12.271, 0.0, 0.0], [-6.135, 10.627, 0.0], [0.0, 0.0, 26.801]], "sites_fractional": [["Mo", 0.2027, 0.6431, 0.0717], ["Te", 0.8656, 0.3089, 0.0042], ["Te", 0.8658, 0.3093, 0.1404], ["Mo", 0.3618, 0.972, 0.071], ["Te", 0.0312, 0.6416, 0.0059], ["Te", 0.0313, 0.6417, 0.137], ["Mo", 0.203, 0.1442, 0.0706], ["Te", 0.8645, 0.8087, 0.0037], ["Te", 0.8648, 0.8081, 0.14], ["Mo", 0.3629, 0.4732, 0.0714], ["Te", 0.0304, 0.1417, 0.007], ["Te", 0.033, 0.1421, 0.1375], ["Mo", 0.5327, 0.8121, 0.0711], ["Te", 0.1988, 0.4768, 0.0042], ["Te", 0.2004, 0.477, 0.1395], ["Mo", 0.531, 0.3117, 0.0717], ["Te", 0.1966, 0.9739, 0.0035], ["Te", 0.1977, 0.9781, 0.1374], ["Mo", 0.7019, 0.6426, 0.0717], ["Te", 0.3661, 0.3104, 0.0031], ["Te", 0.3649, 0.31, 0.1393], ["Mo", 0.8611, 0.9709, 0.0721], ["Te", 0.5326, 0.6425, 0.0052], ["Te", 0.5322, 0.6424, 0.1375], ["Mo", 0.7032, 0.1428, 0.0725], ["Te", 0.3655, 0.8091, 0.0032], ["Te", 0.3677, 0.8096, 0.1387], ["Mo", 0.8615, 0.4713, 0.0721], ["Te", 0.5337, 0.1421, 0.006], ["Te", 0.531, 0.1415, 0.1373], ["Mo", 0.0298, 0.8113, 0.0716], ["Te", 0.6986, 0.4751, 0.0043], ["Te", 0.6973, 0.4751, 0.1395], ["Mo", 0.0321, 0.3134, 0.0723], ["Te", 0.6995, 0.9766, 0.0041], ["Te", 0.6981, 0.9746, 0.1397], ["O", 0.9825, 0.8391, 0.4709], ["O", 0.1376, 0.5793, 0.4252], ["O", 0.9615, 0.6647, 0.4049], ["Al", 0.8596, 0.7221, 0.4228], ["O", 0.7825, 0.3806, 0.6857], ["O", 0.0985, 0.734, 0.7501], ["O", 0.5568, 0.321, 0.6208], ["O", 0.6569, 0.6716, 0.5409], ["O", 0.7807, 0.4729, 0.2947], ["O", 0.1141, 0.6829, 0.332], ["O", 0.6333, 0.9319, 0.3638], ["O", 0.4569, 0.0588, 0.3779], ["Al", 0.2917, 0.034, 0.8529], ["Al", 0.7875, 0.6115, 0.3109], ["Al", 0.06, 0.5292, 0.3149], ["O", 0.0134, 0.0436, 0.6453], ["O", 0.6026, 0.6267, 0.7481], ["O", 0.3924, 0.7535, 0.4064], ["O", 0.2189, 0.4994, 0.6155], ["Al", 0.4562, 0.6446, 0.4169], ["O", 0.3543, 0.1022, 0.9101], ["O", 0.7248, 0.8336, 0.6168], ["O", 0.1081, 0.0826, 0.5466], ["O", 0.1624, 0.6772, 0.5917], ["Al", 0.9628, 0.1491, 0.6819], ["Al", 0.1753, 0.5995, 0.6455], ["Al", 0.2822, 0.5847, 0.2868], ["Al", 0.0335, 0.5546, 0.5578], ["Al", 0.588, 0.7636, 0.7661], ["O", 0.4785, 0.5217, 0.6155], ["O", 0.7098, 0.2085, 0.3417], ["Al", 0.3145, 0.286, 0.3727], ["O", 0.725, 0.888, 0.7884], ["O", 0.1755, 0.8762, 0.5404], ["Al", 0.4789, 0.8081, 0.3501], ["O", 0.3888, 0.2296, 0.5349], ["O", 0.0185, 0.3224, 0.4328], ["Al", 0.5014, 0.5598, 0.311], ["O", 0.4349, 0.7287, 0.7759], ["Al", 0.4975, 0.6189, 0.5655], ["Al", 0.0834, 0.977, 0.4396], ["O", 0.1965, 0.8749, 0.8504], ["Al", 0.5805, 0.4714, 0.6322], ["O", 0.0145, 0.872, 0.7824], ["O", 0.5709, 0.1505, 0.5552], ["Al", 0.9056, 0.3613, 0.6468], ["O", 0.3418, 0.442, 0.7024], ["O", 0.6659, 0.4175, 0.5314], ["Al", 0.9768, 0.5322, 0.4161], ["O", 0.1751, 0.4921, 0.3376], ["O", 0.0986, 0.4764, 0.5225], ["O", 0.3777, 0.3418, 0.7741], ["O", 0.9456, 0.4501, 0.7763], ["O", 0.412, 0.0953, 0.8056], ["O", 0.8499, 0.0084, 0.5538], ["Al", 0.1638, 0.4455, 0.4014], ["O", 0.6831, 0.1399, 0.4321], ["O", 0.5157, 0.6795, 0.3544], ["Al", 0.9683, 0.9883, 0.5834], ["Al", 0.4918, 0.0736, 0.7557], ["Al", 0.0405, 0.2203, 0.8423], ["Al", 0.8573, 0.0318, 0.7941], ["Al", 0.2216, 0.8284, 0.7098], ["O", 0.8898, 0.1897, 0.8152], ["O", 0.6447, 0.3553, 0.3878], ["O", 0.9738, 0.0719, 0.7445], ["Al", 0.4777, 0.4702, 0.7358], ["O", 0.9723, 0.6271, 0.8349], ["O", 0.6503, 0.6077, 0.2796], ["O", 0.3842, 0.3066, 0.435], ["O", 0.1199, 0.8923, 0.6865], ["Al", 0.5524, 0.0524, 0.6059], ["O", 0.2744, 0.1211, 0.6299], ["Al", 0.9737, 0.7942, 0.724], ["O", 0.767, 0.8041, 0.4261], ["Al", 0.6609, 0.6804, 0.4734], ["O", 0.9537, 0.63, 0.5309], ["O", 0.4046, 0.9198, 0.5991], ["Al", 0.2761, 0.8274, 0.5613], ["Al", 0.2053, 0.4202, 0.5479], ["Al", 0.4855, 0.8149, 0.5041], ["O", 0.7675, 0.6142, 0.4696], ["O", 0.4612, 0.4255, 0.3502], ["O", 0.2745, 0.7207, 0.6861], ["O", 0.3649, 0.7592, 0.3023], ["O", 0.1547, 0.5911, 0.2591], ["O", 0.2173, 0.8468, 0.233], ["Al", 0.551, 0.2801, 0.5562], ["O", 0.1673, 0.2845, 0.3772], ["O", 0.4837, 0.2032, 0.7255], ["O", 0.2497, 0.0538, 0.4429], ["O", 0.0385, 0.0932, 0.4483], ["Al", 0.9129, 0.5092, 0.7195], ["Al", 0.1555, 0.052, 0.6718], ["Al", 0.9606, 0.894, 0.3172], ["O", 0.8253, 0.7982, 0.702], ["O", 0.2234, 0.1117, 0.8188], ["O", 0.6082, 0.9677, 0.5088], ["O", 0.3263, 0.7817, 0.5005], ["O", 0.3828, 0.9227, 0.7287], ["Al", 0.6771, 0.9119, 0.5689], ["Al", 0.7346, 0.8724, 0.681], ["Al", 0.2476, 0.0548, 0.2922], ["O", 0.9142, 0.4317, 0.5895], ["Al", 0.0185, 0.7965, 0.529], ["Al", 0.2583, 0.74, 0.4374], ["O", 0.7932, 0.0319, 0.6869], ["O", 0.1249, 0.2804, 0.6857], ["Al", 0.3538, 0.1858, 0.7711], ["O", 0.5924, 0.4526, 0.6992], ["O", 0.2857, 0.1397, 0.3495], ["O", 0.5459, 0.7364, 0.4677], ["O", 0.1057, 0.3082, 0.8939], ["O", 0.3862, 0.539, 0.2705], ["Al", 0.806, 0.5119, 0.5029], ["Al", 0.0783, 0.7836, 0.3636], ["O", 0.374, 0.5229, 0.5251], ["O", 0.6376, 0.0882, 0.7566], ["Al", 0.076, 0.0384, 0.7868], ["Al", 0.7264, 0.6265, 0.7052], ["Al", 0.6071, 0.286, 0.6801], ["Al", 0.3662, 0.4281, 0.4703], ["Al", 0.2594, 0.1864, 0.5769], ["O", 0.034, 0.9082, 0.3783], ["Al", 0.9641, 0.3134, 0.7717], ["O", 0.5353, 0.5401, 0.4419], ["O", 0.9314, 0.4445, 0.3582], ["O", 0.6902, 0.0435, 0.5978], ["O", 0.2267, 0.9165, 0.3235], ["Al", 0.5915, 0.4681, 0.3949], ["Al", 0.7257, 0.0988, 0.3767], ["O", 0.0042, 0.2456, 0.5334], ["O", 0.9197, 0.2284, 0.6269], ["Al", 0.2277, 0.7741, 0.2861], ["O", 0.8868, 0.4435, 0.4679], ["O", 0.8918, 0.2536, 0.7142], ["Al", 0.0808, 0.1774, 0.505], ["O", 0.9406, 0.7448, 0.3096], ["Al", 0.4226, 0.7955, 0.7211], ["Al", 0.6403, 0.1269, 0.4976], ["O", 0.3162, 0.5023, 0.425], ["Al", 0.5822, 0.1897, 0.4041], ["O", 0.7294, 0.6094, 0.6351], ["O", 0.0282, 0.5083, 0.6778], ["O", 0.8657, 0.6236, 0.7234], ["O", 0.3493, 0.1412, 0.2465], ["Al", 0.9531, 0.3407, 0.4942], ["Al", 0.0789, 0.7784, 0.812], ["O", 0.9862, 0.0573, 0.8363], ["O", 0.5186, 0.7723, 0.564], ["O", 0.523, 0.1835, 0.4667], ["O", 0.5751, 0.8152, 0.7007], ["Al", 0.726, 0.1254, 0.7034], ["Al", 0.7644, 0.9045, 0.3774], ["O", 0.8616, 0.0814, 0.3844], ["Al", 0.0164, 0.189, 0.4043], ["O", 0.2386, 0.316, 0.5901], ["O", 0.9254, 0.8269, 0.5736], ["O", 0.2108, 0.8399, 0.4105], ["Al", 0.8512, 0.1577, 0.5686], ["O", 0.1159, 0.3189, 0.7858], ["O", 0.8008, 0.2214, 0.5184], ["O", 0.2161, 0.3195, 0.4948], ["Al", 0.7667, 0.7277, 0.5913], ["Al", 0.2211, 0.3059, 0.7409], ["O", 0.084, 0.0132, 0.2795], ["Al", 0.2511, 0.3923, 0.6469], ["O", 0.821, 0.8865, 0.3221], ["Al", 0.7638, 0.3688, 0.3403], ["O", 0.6187, 0.1472, 0.6618], ["O", 0.7288, 0.6052, 0.3721], ["Al", 0.3809, 0.1821, 0.4715], ["Al", 0.2998, 0.0015, 0.3844], ["O", 0.2087, 0.1385, 0.7301], ["H", 0.642, 0.5972, 0.2438], ["H", 0.0662, 0.0354, 0.2471], ["H", 0.1685, 0.787, 0.2074], ["H", 0.3795, 0.1044, 0.2226], ["H", 0.0959, 0.2659, 0.9251], ["H", 0.4184, 0.1893, 0.9092], ["H", 0.9603, 0.6155, 0.8703], ["H", 0.9608, 0.5115, 0.805]]}, "definitions": "The barrier for holes is the channel's valence edge less the insulator's, and that for electrons is the insulator's conduction edge less the channel's. By our own rule, the glass's valence edge passes over one filled level for every 20 anions, which in oxides usually puts it 0.2 to 0.7 eV under the highest, and with nitrogen can put it further. Its conduction edge passes over up to as many empty levels that are spread over fewer than ten atoms.", "run_times": ["r²SCAN and HSE06 on the channel in our DFT code, 2 runs (3 to 12 atoms): 17 to 235 s each on 16 vCPUs (AMD EPYC, Intel Xeon).", "melt, quench and vibrations of the glass with PET-MAD, 6 runs (125 atoms): 1,840 to 2,189 s each on 4 vCPUs (Intel Xeon).", "r²SCAN relaxation of the glass in our DFT code, 6 runs (125 atoms): 111 to 282 s each on 16 vCPUs (AMD EPYC, Intel Xeon).", "levels of the glass in our DFT code, once with HSE06 and twice with dielectric-dependent PBE0, 6 runs (125 atoms): 141 to 354 s each on 16 vCPUs (AMD EPYC, Intel Xeon).", "melt and quench of the film with PET-MAD, 16 runs (182 atoms): 1,233 to 3,356 s each on 4 vCPUs (AMD EPYC, Intel Xeon).", "relaxation of the sheet on the film with PET-MAD and D3, 16 runs (218 atoms): 474 to 2,019 s each on 4 vCPUs (AMD EPYC, Intel Xeon).", "r²SCAN+rVV10 relaxation of the stack in our DFT code, 16 runs (218 atoms): 85 to 176 s each on 16 vCPUs (AMD EPYC, Intel Xeon)."]}